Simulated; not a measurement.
{"formula": "CsBi2", "space_group": "Fd-3m", "property": "sound speeds, the Debye temperature, and rough estimates of the thermal conductivity", "method": {"name": "Christoffel's equation for sound, starting from the crystal as relaxed in vdW-DF3-opt2", "program": "VASP 6.6.1", "run_in": "vdW-DF3-opt2", "by_quantity": ["Debye temperature, longitudinal speed of sound, transverse speed of sound: vdW-DF3-opt2, from the elastic constants"], "in_general": "The elastic constants, from strained cells in the ground state's own method, give the speeds and the Debye temperature. Cahill's model gives the conductivity of a glass, and Slack's formula a rough one for the crystal, with no scattering calculated and the anharmonicity guessed from Poisson's ratio. In our test on 51 measured crystals, with r²SCAN's elastic constants, Slack's was typically off by a factor of 2.6, either way. The ground state's own program gives the stresses. Our own scripts fit the elastic constants to them, and apply the published formulas."}, "values": {"longitudinal_sound_speed_of_a_polycrystal_in_km/s": 2.41, "shear_sound_speed_of_a_polycrystal_in_km/s": 1.21, "Debye_mean_of_the_sound_speeds_in_km/s": 1.35, "highest_sound_speed_in_any_direction_in_km/s": 2.49, "lowest_sound_speed_in_any_direction_in_km/s": 1.14, "acoustic_impedance_of_a_polycrystal_in_MRayl": 19.4, "Debye_temperature_from_the_elastic_constants_in_K": 120, "least_lattice_thermal_conductivity_at_300_K_by_Cahill's_model_in_W/(m_K)": 0.24, "lattice_thermal_conductivity_at_300_K_by_Slack's_formula_in_W/(m_K)": null}, "structure": {"origin_choice": 2, "cell": {"a": 9.687}, "sites": [["Cs", "8a", 0.125, 0.125, 0.125], ["Bi", "16d", 0.5, 0.5, 0.5]], "relaxed_in": "vdW-DF3-opt2", "starting_structure": "a calculated one from the Materials Project"}, "notes_on_the_results": {"notes": ["Sound, from the elastic constants by VASP's vdW-DF3-opt2: in a polycrystal 2.41 km/s lengthwise and 1.21 in shear, from a bulk modulus of 31.1 GPa, a shear modulus of 11.8 GPa and a density of 8.05 g/cm³. Its acoustic impedance is 19.4 MRayl.", "The three waves' speeds in km/s are 2.49, 1.14 and 1.14 along a. Over all directions they range from 1.14 to 2.49.", "Debye temperature: 120 K, from a mean speed of 1.35 km/s, which is over the single crystal's directions and weights the slowest waves most.", "Cahill's model gives 0.24 W/(m K) at 300 K for the conductivity that its lattice would have as a glass, which is roughly the least that it could have.", "In vdW-DF3-opt2 it is a metal, whose electrons carry and scatter heat, so Slack's estimate is left out."]}, "run_times": {"this_calculation": ["The learned potential PET-OMat, finite-difference Hessian to precondition DFT's relaxation, 2 runs (6 atoms): 8 s each on 4 vCPUs (AMD EPYC).", "VASP, vdW-DF3-opt2 relaxation in a fixed cell for the elastic constants, 2 runs (6 atoms, 10×10×10 k-mesh, 2 steps): 8.9 to 10 min each on 16 vCPUs.", "Together these used 5.1 vCPU-hours."]}}